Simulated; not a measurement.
{"formula": "InBi", "space_group": "P4/nmm", "property": "thermal expansion", "method": {"name": "the quasi-harmonic approximation to first order (Grüneisen's relation), by finite displacements in r²SCAN+rVV10", "program": "The DFT code for the forces and stresses, with our own scripts for the phonons and their sums", "known_error": "In our test of r²SCAN+rVV10 on four simple layered crystals, none of them a halide, a metal or a magnet, the mean coefficient was up to 15% from the measured one, and an axis's up to a third."}, "notes": ["The modes and the stiffness are kept as at 0 K, so above 300 K a real crystal's coefficient usually rises further than these do.", "The full quasi-harmonic approximation, which lets the crystal soften as it swells, is no surer than the first order. Here the full approximation takes each frequency as a straight line in the strain. In our test on seven cubic crystals, a fifth to a third of its rise over the first-order value came from that simplification.", "The listed modes are at the volume of 0 K, and their Grüneisen parameters are for pressure from all sides. A single mode's is less sure than a group's, above all at a low frequency.", "In a metal the axes are much less sure than their mean.", "Left out are defects, melting and other changes of phase, and any anharmonicity beyond the modes' shift with strain.", "A mean coefficient is over the directions, and at one temperature unless a range is named. The bulk moduli are Reuss's bound. Those at 0 and 300 K are the static lattice's at those temperatures' volumes, so they have only the softening that comes from swelling. The modes are grouped by frequency, and their Grüneisen parameters are weighted by heat capacity. Those, the thermal pressures and any compliances are at the volume of 0 K with zero-point motion, and the mean coefficient is the thermal pressure over three times the modulus there.", "Wavevectors q are in the reciprocal axes of the conventional cell.", "The vibrations are calculated without spin–orbit coupling, which can shift them with such heavy atoms.", "The remaining notes are on the crystal's structure and ground state.", "A real form can lie above another if it is made at high pressure or temperature. DFT can also misrank two forms, as r²SCAN puts rutile above anatase, and hcp Co above bcc."], "caution": "Some of these results are doubtful; see the notes after them.", "structure": {"origin_choice": 2, "cell": {"a": 4.863, "c": 5.157}, "sites": [["In", "2a", 0.75, 0.25, 0], ["Bi", "2c", 0.25, 0.25, 0.3667]], "relaxed_in": "r²SCAN+rVV10", "starting_structure": "a measured one from the Crystallography Open Database"}, "values": {"mean_linear_expansion_at_300_K_1e-6_per_K": 12.8, "expansion_by_axis_at_300_K_1e-6_per_K": {"a": 25, "b": 25, "c": -11.2}, "thermal_pressure_by_axis_at_300_K_MPa_per_K": {"a": 2.0, "b": 2.0, "c": 1.1}, "compliances_at_0_K_per_TPa": {"S11 + S12": 22.2, "S13": -19.2, "S33": 63.0}, "mean_linear_expansion_by_temperature_1e-6_per_K": {"100 K": 11.9, "200 K": 12.6, "300 K": 12.8, "400 K": 12.9, "500 K": 12.9, "700 K": 13.0, "1000 K": null, "1300 K": null}, "mean_linear_expansion_from_300_to_1000_K_1e-6_per_K": null, "fully_quasi_harmonic_expansion_at_300_K_1e-6_per_K": 14.0, "electrons_part_of_expansion_1e-6_per_K": 0.1, "mean_gruneisen_parameter_at_300_K": 0.93, "mean_frequency_by_third_of_the_modes_cm-1": {"lowest": 35, "middle": 74, "highest": 113}, "gruneisen_parameter_by_third_of_the_modes": {"lowest": 1.6, "middle": 0.5, "highest": 0.7}, "part_of_mean_expansion_by_third_of_the_modes_1e-6_per_K": {"lowest": 7.3, "middle": 2.4, "highest": 2.9}, "thermal_pressure_at_300_K_MPa_per_K": 1.3, "zero_point_swelling_percent_of_volume": 0.17, "volume_at_300_K_Å3_per_atom": 30.85, "density_at_300_K_g_per_cm3": 8.72, "static_bulk_modulus_GPa": 33, "bulk_modulus_at_0_K_GPa": 33, "bulk_modulus_at_300_K_GPa": 31, "heat_capacity_at_constant_pressure_at_300_K_J_per_K_mol_atoms": 25.1, "specific_heat_at_300_K_J_per_g_K": 0.155, "electrons_part_of_heat_capacity_J_per_K_mol_atoms": 0.2, "calculated_wavevectors": [{"at": "Γ", "modes_as_cm-1_and_gruneisen_parameter": [[39, 1.1], [39, 1.1], [75, -0.1], [84, 0.5], [84, 0.5], [86, 0.8], [115, 0.9], [115, 0.9], [134, 0.3]]}, {"at": "Z", "modes_as_cm-1_and_gruneisen_parameter": [[28, 0.6], [28, 0.6], [34, 5.9], [37, 4.7], [37, 4.7], [84, 1.1], [84, 1.1], [84, 0.5], [87, 1.1], [119, 0.7], [119, 0.7], [120, 0.2]]}, {"at": "q = (1/4, 0, 1/4)", "modes_as_cm-1_and_gruneisen_parameter": [[19, 1.4], [27, 1.5], [39, 1.9], [42, 2.8], [50, 0.2], [69, 0.2], [85, 0.9], [90, 0.7], [102, 0.5], [109, 0.7], [112, 0.8], [125, 0.4]]}, {"at": "X", "modes_as_cm-1_and_gruneisen_parameter": [[34, 1.2], [34, 1.2], [44, 2.2], [44, 2.2], [62, 0.2], [62, 0.2], [99, 0.9], [99, 0.9], [104, 0.6], [104, 0.6], [118, 0.4], [118, 0.4]]}, {"at": "R", "modes_as_cm-1_and_gruneisen_parameter": [[26, 1.0], [26, 1.0], [40, 1.7], [40, 1.7], [60, -0.2], [60, -0.2], [95, 0.9], [95, 0.9], [100, 0.7], [100, 0.7], [118, 0.5], [118, 0.5]]}, {"at": "q = (1/4, 1/4, 0)", "modes_as_cm-1_and_gruneisen_parameter": [[23, -0.2], [32, 2.7], [45, -0.2], [50, 2.1], [53, 0.8], [71, 0.2], [74, 0.7], [98, 0.7], [99, 0.9], [112, 0.5], [114, 0.8], [131, 0.5]]}, {"at": "q = (1/4, 1/4, 1/2)", "modes_as_cm-1_and_gruneisen_parameter": [[26, 3.8], [37, 2.9], [37, 0.9], [41, -0.5], [52, 0.1], [69, 0.5], [74, 0.6], [99, 0.6], [102, 1.2], [110, 0.8], [115, 0.5], [121, 0.4]]}, {"at": "q = (1/2, 1/4, 1/4)", "modes_as_cm-1_and_gruneisen_parameter": [[32, 1.7], [32, 1.7], [46, 0.7], [46, 0.7], [61, 0.3], [61, 0.3], [82, 0.8], [82, 0.8], [107, 0.9], [107, 0.9], [123, 0.5], [123, 0.5]]}, {"at": "M", "modes_as_cm-1_and_gruneisen_parameter": [[28, 1.4], [28, 1.4], [60, 0.3], [60, 0.3], [68, 0.5], [68, 0.5], [69, 1.3], [69, 1.3], [105, 0.7], [105, 0.7], [127, 0.5], [127, 0.5]]}, {"at": "A", "modes_as_cm-1_and_gruneisen_parameter": [[36, 2.0], [36, 2.0], [52, -0.1], [52, -0.1], [61, -0.1], [61, -0.1], [68, 0.5], [68, 0.5], [110, 1.1], [110, 1.1], [131, 0.4], [131, 0.4]]}]}, "measured": ["Measured: Grüneisen parameter 0.6 (B10 tetragonal, 298 K, approximate value).", "Measured: linear thermal expansion coefficient -85 10⁻⁶/K (B10 tetragonal, along c, 298 K).", "Measured: linear thermal expansion coefficient 61 10⁻⁶/K (B10 tetragonal, in the basal plane, 293 K).", "Measured: linear thermal expansion coefficient -86 10⁻⁶/K (along c, 300 K).", "Measured: volume 29.88 Å³/atom (diffraction)."], "ground_state": {"method": "r²SCAN+rVV10", "program": "dft", "energy_above_hull_meV_per_atom": 12, "magnetic_order": "none"}, "notes_on_the_results": {"notes": ["The phonons are frozen waves at the 10 distinct wavevectors of a superlattice 17.2 Å across, in supercells of up to 16 atoms, with the crystal pulled and pushed by up to 0.8%. The modes that bend and part the layers lie in a small part of the zone, so our own scripts interpolate the force constants to a dense mesh, leaving out the long-range field of any polar mode. A superlattice 9.7 Å across was passed over, since it differs too much from the next.", "As a check, a set that samples the zone more coarsely (the 7 distinct wavevectors of a superlattice 13.8 Å across, in supercells of up to 16 atoms) gives a mean coefficient of 12.5 × 10⁻⁶/K and a mean Grüneisen parameter of 0.91, both at 300 K. Along an axis the two sets' coefficients differ by up to 2.8 × 10⁻⁶/K.", "By 1000 K its length along an axis has changed by over 1.7%, beyond which this first-order theory isn't trusted. At face value, and if the crystal stays solid, its mean coefficients in 10⁻⁶/K are 13.1 at 1000 K, 13.2 at 1300 K and an average of 13.0 from 300 to 1000 K, none of which is counted as a result.", "In the coarser set of wavevectors, the Grüneisen parameters of the groups of modes differ by up to 0.10, and their mean frequencies by up to 1%.", "Modes with a negative Grüneisen parameter cancel under 1% of what the rest adds to the mean coefficient. In the coarser set that share is 1%.", "In DFT the crystal has no imaginary mode at the wavevectors that were calculated for these numbers, at the volume that it has at rest. The electrons are smeared by 0.25 eV, which can hide an instability that comes from states near the Fermi level. The crystal is stable throughout the zone in the learned potentials PET-OMAD, PET-MAD and PET-OMat, on structures that the potentials relaxed and DFT didn't.", "A separate calculation of its harmonic spectrum, by frozen waves, found no imaginary mode at its own wavevectors.", "The remaining notes are on the crystal's structure and ground state.", "Its cell's c ends 8% longer than in the measured structure from which it began, which is beyond the usual error.", "The crystal lies 12 meV per atom above another structure of this formula, one from the Materials Project in space group F-43m.", "Spin–orbit coupling takes the ground state's density of states at the Fermi level from 0.23 to 0.16 per eV per atom."]}, "run_times": {"this_property": ["The learned potential PET-OMAD, relaxation, and quasi-harmonic phonons in supercells (4-atom unit cell): 34 s on 4 vCPUs (AMD EPYC).", "The learned potential PET-MAD, relaxation, and quasi-harmonic phonons in supercells (4-atom unit cell): 65 s on 4 vCPUs (AMD EPYC).", "The learned potential PET-OMat, relaxation, and quasi-harmonic phonons in supercells (4-atom unit cell): 55 s on 4 vCPUs (AMD EPYC).", "r²SCAN+rVV10 single point, 28 runs (4 atoms): from 14 s to 20 s (both of those: 1,134 k-points) on 4 vCPUs (AMD EPYC), summing to 8.1 min.", "r²SCAN+rVV10 single point, 112 runs: from 6 s (8 atoms, 120 k-points) to 32 s (16 atoms, 75 k-points) on 16 vCPUs, summing to 29 min.", "Together these used 8.4 vCPU-hours."]}}